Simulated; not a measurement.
{"conductor": "RuAl (CsCl type)", "grain_boundary": "asymmetric 52.2° boundary (3 -4 0)/(2 -11 10) (Σ75)", "guest": "O", "series": ["One O atom in each repeat of the asymmetric 52.2° boundary (3 -4 0)/(2 -11 10) (Σ75) of RuAl (CsCl type)"], "method_of_the_energies": "Plane-wave PAW DFT in our DFT code, at 0 K, without vibrations or spin–orbit coupling. The periodic cell has 312 atoms, and two boundaries about 16 Å apart, which an inversion makes alike. r²SCAN relaxed its atoms (to 0.015 eV/Å, on a coarser mesh, and without the program's test for saddles) and its third vector. The energies are single points on a mesh of 16 k-points in the whole zone, in a single layer along the normal, with a Gaussian smearing of 0.15 eV extrapolated to none, and with the search for lower electronic states on. Those in PBEsol and RPBE are on r²SCAN's structures, scaled evenly to each method's own bulk volume. The plane waves fade out smoothly around 540 eV in r²SCAN, 510 eV in PBEsol and 510 eV in RPBE. The segregation energy is the cost of moving the guest to the boundary from the perfect crystal, so a negative one favours the boundary. In the perfect crystal the guest is taken as an added atom, and has the lowest of 1 form that r²SCAN relaxed, in holes that a learned potential proposed. That cell is fixed, and has 144 sites and 70 k-points. Any of the host's formula units that are gained or lost count at the bulk's energy. The clean boundary has the same cutoffs and k-points.", "method_of_the_resistance": "Landauer transmission at zero bias between two semi-infinite perfect crystals, from plane-wave PAW DFT in our DFT code, in r²SCAN, PBEsol and LAK (the meta-GGA of Lebeda, Aschebrock and Kümmel), all on one structure. The junction's potential comes from a slab of 459 atoms, with about 15 Å or more of each crystal, k-points that span 38 Å or more, a Gaussian smearing of 0.1 eV and no search for lower electronic states. Each crystal's potential comes from a bulk run of its own. The plane waves fade out smoothly around 540 eV in r²SCAN, 510 eV in PBEsol and 570 eV in LAK. The conductance per area, G, is averaged over the electrons' energies at 300 K, with the atoms at rest, and is summed over 50 inequivalent k-points in r²SCAN, on a fixed mesh of 12×8. With G₁ and G₂ the perfect crystals' ballistic conductances, the specific resistance is 1/G − (1/G₁ + 1/G₂)/2, a formula that takes the arriving electrons' directions to be randomised. 1 fΩ m² is 10⁻¹⁵ Ω m². The junction is one boundary of the periodic cell, cut midway to the next on each side, and not relaxed again. The program's second, refined self-consistent run was left out.", "structure_found_by": "The clean boundary is the lowest that r²SCAN relaxed after a search on learned potentials. The learned potential PET-MAD relaxed one O atom in each of 222 of the boundary's holes, which gave 127 unlike sites that lie within 4 Å of its plane and beside a disturbed atom. This series takes that potential's three lowest, and others spread evenly over its ranks. This one was number 66 from the lowest, and r²SCAN relaxed it, with no annealing. The guests repeat with the cell.", "tests": "For three lone O and C atoms at such boundaries in Ru and Cu, finer meshes at the boundary changed the segregation energy by at most 0.025 eV (2.5%). A finer sum over k-points, with 15 Å of each crystal in place of 11, changed the added resistance by at most 3% of itself. Thicker grains weren't tested with a guest. Without one, grains about 1.7 times as thick changed the resistance by 7% in MoSi2, by 4% in Cu and by under 2% in seven other conductors. On 15 ordered grain boundaries in 11 conductors, 25 Å of each crystal in the slab changed the resistance by at most 0.5%. As a second code, SIESTA with TBtrans repeated 21 of our smaller general boundaries and faults in PBEsol, on the same structures and by the same formula. Of those, 9 had guests, and all were drawn at random. Our DFT code's whole resistance differed from SIESTA's by a median 0.9%, and by at most 19%.", "lab_check": "We found no usable measurement of what a known amount of an impurity adds to a boundary's resistance. On elemental metals' clean boundaries this method missed its lab check, as in earlier studies, since real polycrystals resisted up to several times as much. These energies haven't been compared with measurements.", "geometry": {"chosen": "At random, from the boundaries with unlike planes on the two sides that fit a small periodic cell, are turned by over 15° and lie over 10° from a symmetric one, leaving out those near Σ3 to Σ11. It stands for a general boundary, but isn't a draw from a real film's.", "lower grain": {"plane": "(3 -4 0)", "along_x": "[0 0 -1]"}, "upper grain": {"plane": "(2 -11 10)", "along_x": "[-1 -2 -2]"}, "disorientation_deg": 52.2, "that_smallest_equivalent_rotation's_axis_from_the_boundary's_normal_deg": 90, "sigma": 75, "largest_strain_of_either_grain_in_the_plane_percent": 0.0, "r²SCAN_lattice_constants_A": [2.983, 2.983, 2.983]}, "guests_per_nm2": 0.75, "segregation_energy_eV": {"r²SCAN": 0.2, "PBEsol": 0.15, "RPBE": 0.06}, "resistance": {"r²SCAN": {"specific_resistance_fOhm_m2": 1.35, "conductance_per_fOhm_m2": 0.4792, "perfect_crystal's_ballistic_conductance_per_fOhm_m2": {"lower grain": 1.36, "upper grain": 1.36}, "percent_of_channels_reflected": {"lower grain": 64.7, "upper grain": 64.8}, "percent_that_must_reflect_for_want_of_a_channel_at_the_same_wavevector_of_this_cell": {"lower grain": 4.0, "upper grain": 4.0}, "change_in_the_resistance_on_every_other_k_point_percent": -0.5}, "PBEsol": {"specific_resistance_fOhm_m2": 1.29, "conductance_per_fOhm_m2": 0.4933, "perfect_crystal's_ballistic_conductance_per_fOhm_m2": {"lower grain": 1.36, "upper grain": 1.37}, "percent_of_channels_reflected": {"lower grain": 63.8, "upper grain": 63.9}, "percent_that_must_reflect_for_want_of_a_channel_at_the_same_wavevector_of_this_cell": {"lower grain": 4.0, "upper grain": 4.0}, "change_in_the_resistance_on_every_other_k_point_percent": -0.5}, "LAK": {"specific_resistance_fOhm_m2": 1.42, "conductance_per_fOhm_m2": 0.4632, "perfect_crystal's_ballistic_conductance_per_fOhm_m2": {"lower grain": 1.35, "upper grain": 1.36}, "percent_of_channels_reflected": {"lower grain": 65.7, "upper grain": 65.9}, "percent_that_must_reflect_for_want_of_a_channel_at_the_same_wavevector_of_this_cell": {"lower grain": 4.0, "upper grain": 4.0}, "change_in_the_resistance_on_every_other_k_point_percent": 0.2}}, "its_range_across_methods_as_percent_of_their_mean": 9.4, "resistivity_that_one_such_boundary_across_a_line_every_10_nm_would_add_uOhm_cm": {"r²SCAN": 13.5, "PBEsol": 12.9, "LAK": 14.2}, "the_clean_boundary": {"r²SCAN_energy_J_m2": 1.7, "specific_resistance_fOhm_m2": {"r²SCAN": 1.34, "PBEsol": 1.28, "LAK": 1.41}}, "added_resistance": {"fOhm_m2": {"r²SCAN": 0.011, "PBEsol": 0.015, "LAK": 0.008}, "as_percent_of_the_clean": {"r²SCAN": 0.8, "PBEsol": 1.2, "LAK": 0.6}, "agreement": "It's within our margin of 1.5% in every method.", "fOhm_m2_on_every_other_k_point": {"r²SCAN": 0.014, "PBEsol": 0.015, "LAK": 0.01}}, "the_boundary": {"about": "In r²SCAN, against the perfect crystal with as many atoms. An atom is disturbed if its dozen or so nearest neighbours lie, as a root mean square, over 0.26 Å from their places on either side, where one of the wrong element counts as missing. Those counts, the distances and the holes are of the host's atoms alone. A guest's neighbours reach to 1.25 times its shortest bond to another element, allowing for the atoms' sizes.", "guests": [{"height_over_the_boundary's_plane_A": -0.5, "neighbours_A": [["Al", 1.76], ["Al", 1.8], ["Ru", 2.1], ["Ru", 2.15], ["Ru", 2.22]], "Voronoi_volume_A3": 9.4, "Bader_charge_e": -1.5}], "the_guest_in_the_bulk": {"sort": "an added atom", "neighbours_A": [["Al", 1.81], ["Al", 1.81], ["Ru", 2.16], ["Ru", 2.16], ["Ru", 2.16], ["Ru", 2.16]], "Voronoi_volume_A3": 8.4, "Bader_charge_e": -1.46}, "farthest_that_a_host_atom_moved_A": 0.28, "with_the_guests": {"repeat's_area_A2": 133.5, "excess_volume_A3_per_A2": 0.42, "disturbed_atoms_per_nm2": 36.0, "thickness_of_their_layer_A": 5.3, "change_in_pairs_within_2.78_A_per_nm2": {"Al–Al": 6.0, "Al–Ru": -36.7, "Ru–Ru": 9.7}, "shortest_distances_A": {"Al–Al": {"here": 2.48, "in_the_bulk": 2.98}, "Al–Ru": {"here": 2.39, "in_the_bulk": 2.58}, "Ru–Ru": {"here": 2.37, "in_the_bulk": 2.98}}, "roomiest_hole's_distance_to_its_atoms_A": {"here": 2.18, "in_the_bulk": 1.67}}, "clean": {"repeat's_area_A2": 133.5, "excess_volume_A3_per_A2": 0.36, "disturbed_atoms_per_nm2": 35.2, "thickness_of_their_layer_A": 5.2, "change_in_pairs_within_2.78_A_per_nm2": {"Al–Al": 6.7, "Al–Ru": -33.0, "Ru–Ru": 10.5}, "shortest_distances_A": {"Al–Al": {"here": 2.46, "in_the_bulk": 2.98}, "Al–Ru": {"here": 2.38, "in_the_bulk": 2.58}, "Ru–Ru": {"here": 2.37, "in_the_bulk": 2.98}}, "roomiest_hole's_distance_to_its_atoms_A": {"here": 2.21, "in_the_bulk": 1.67}}}, "structure": {"repeat_in_the_plane_A": [[8.9491, 0.0, 0.0], [-2.983, 14.9152, 0.0]], "lower_crystal": {"fills_the_heights_below_A": -0.149, "vectors_A": [[-2.983, 0.0, 0.0], [0.0, -14.9152, 0.0], [0.0, -4.1763, 0.5966]], "atoms_A": [["Ru", 4.475, 7.458, 0.0], ["Al", 2.983, 9.546, -0.298]]}, "atoms_between_A": [["Ru", 4.479, 7.455, -0.006], ["Ru", -1.492, 7.458, 0.0], ["Ru", 1.487, 7.461, 0.006], ["Al", 5.97, 5.361, 0.249], ["Al", 2.979, 5.367, 0.253], ["Al", 0.0, 5.367, 0.264], ["Ru", 1.487, 3.284, 0.601], ["Ru", 4.468, 3.288, 0.602], ["Ru", 7.463, 3.284, 0.605], ["Al", -0.004, 1.196, 0.912], ["Al", 2.976, 1.2, 0.917], ["Al", 5.966, 1.202, 0.923], ["Ru", 1.488, 14.016, 1.166], ["Ru", -1.494, 14.015, 1.172], ["Ru", 4.469, 14.018, 1.181], ["Al", -0.006, 11.922, 1.46], ["Al", 2.993, 11.929, 1.49], ["Al", 5.958, 11.933, 1.494], ["Ru", -1.498, 9.843, 1.832], ["Ru", 4.486, 9.846, 1.832], ["Ru", 1.499, 9.846, 1.833], ["Al", 3.01, 7.756, 2.087], ["Al", -0.001, 7.76, 2.097], ["Al", 5.966, 7.755, 2.097], ["Ru", 4.486, 5.651, 2.336], ["Ru", 1.501, 5.665, 2.343], ["Ru", 7.454, 5.659, 2.346], ["Al", 2.968, 3.577, 2.699], ["Al", 5.971, 3.572, 2.703], ["Al", -0.001, 3.583, 2.711], ["Ru", 1.473, 1.496, 3.003], ["Ru", 4.462, 1.501, 3.01], ["Ru", 7.449, 1.488, 3.017], ["Al", -0.011, 14.319, 3.233], ["Al", 5.955, 14.307, 3.248], ["Al", 2.959, 14.314, 3.251], ["Ru", 1.463, 12.215, 3.541], ["Ru", -1.478, 12.215, 3.563], ["Ru", 4.473, 12.228, 3.592], ["Al", 3.021, 10.157, 3.95], ["Al", -0.006, 10.142, 3.951], ["Al", 5.971, 10.158, 3.973], ["Ru", 1.531, 8.075, 4.156], ["Ru", -1.49, 8.064, 4.185], ["Ru", 4.502, 8.063, 4.209], ["Al", 0.005, 5.963, 4.368], ["Al", 3.033, 5.963, 4.383], ["Al", 5.966, 5.952, 4.41], ["Ru", 4.453, 3.875, 4.788], ["Ru", 7.459, 3.882, 4.814], ["Ru", 1.494, 3.903, 4.823], ["Al", 2.946, 1.841, 5.11], ["Al", -0.016, 1.825, 5.118], ["Al", 5.925, 1.818, 5.12], ["Ru", -1.509, 14.635, 5.307], ["Ru", 1.427, 14.648, 5.327], ["Ru", 4.444, 14.618, 5.346], ["Al", 2.855, 12.541, 5.556], ["Al", 6.062, 12.532, 5.603], ["Al", -0.006, 12.512, 5.644], ["Ru", 1.527, 10.449, 6.037], ["Ru", -1.478, 10.447, 6.112], ["Ru", 4.511, 10.503, 6.159], ["Al", 0.068, 8.38, 6.201], ["Al", 3.049, 8.39, 6.298], ["Al", 5.998, 8.375, 6.325], ["Ru", 1.54, 6.252, 6.412], ["Ru", 7.517, 6.25, 6.457], ["Ru", 4.516, 6.222, 6.53], ["Al", 5.934, 4.165, 6.826], ["Al", 2.952, 4.183, 6.936], ["Al", 0.018, 4.166, 6.944], ["Al", 2.873, 14.844, 7.224], ["Ru", 7.45, 2.189, 7.233], ["Al", 2.897, 0.076, 7.274], ["Al", 5.952, 14.889, 7.276], ["Ru", 1.416, 2.112, 7.313], ["Ru", 4.369, 2.224, 7.413], ["Ru", 4.413, 12.701, 7.561], ["Ru", -1.481, 12.891, 7.836], ["Ru", 1.435, 12.836, 7.836], ["Al", 0.081, 10.731, 8.126], ["Al", 2.957, 10.7, 8.252], ["Al", 0.143, 6.536, 8.346], ["Al", 3.022, 6.571, 8.386], ["Al", 6.092, 6.512, 8.388], ["Al", 6.087, 10.676, 8.401], ["Ru", 1.546, 8.633, 8.41], ["Ru", -1.289, 8.584, 8.424], ["Ru", 4.587, 8.606, 8.549], ["O", 6.545, 0.826, 8.624], ["Ru", 1.121, 0.362, 9.506], ["Ru", 5.621, 13.176, 9.545], ["Ru", 3.101, 13.808, 9.604], ["Ru", 0.071, 3.238, 9.608], ["Al", 2.569, 2.609, 9.609], ["Al", 0.491, 14.366, 9.65], ["Ru", 4.136, 4.658, 9.664], ["Ru", 4.949, 1.588, 9.754], ["Al", 7.751, 1.148, 9.867], ["Al", 6.528, 3.775, 9.936], ["Ru", -1.206, 6.019, 10.291], ["Al", 1.474, 5.286, 10.34], ["Ru", 2.833, 7.464, 10.596], ["Al", 0.321, 8.107, 10.652], ["Ru", 1.901, 10.211, 10.683], ["Ru", 6.75, 8.913, 10.688], ["Al", 5.253, 6.824, 10.7], ["Al", 4.331, 9.502, 10.938], ["Al", -0.531, 10.838, 11.119], ["Ru", 5.986, 11.506, 11.186], ["Ru", 1.119, 12.771, 11.316], ["Al", 3.56, 12.193, 11.371], ["Al", -1.374, 13.613, 11.505], ["Ru", 3.034, 0.847, 11.662], ["Ru", 5.065, 14.37, 11.67], ["Al", 5.525, 0.092, 11.801], ["Al", 0.57, 1.595, 11.813], ["Al", 4.498, 2.939, 11.916], ["Ru", 6.981, 2.225, 11.925], ["Ru", 2.031, 3.604, 12.015], ["Al", -0.476, 4.292, 12.153], ["Ru", 5.953, 4.985, 12.282], ["Al", 3.453, 5.674, 12.383], ["Ru", 0.934, 6.414, 12.518], ["Al", 7.367, 7.129, 12.622], ["Al", 2.38, 8.543, 12.838], ["Ru", 4.866, 7.816, 12.856], ["Ru", -0.085, 9.171, 12.929], ["Al", 6.418, 9.849, 13.171], ["Ru", 3.947, 10.56, 13.18], ["Al", 1.456, 11.216, 13.29], ["Ru", -1.017, 11.954, 13.357], ["Al", 5.46, 12.633, 13.538], ["Ru", 2.982, 13.331, 13.589], ["Al", 0.509, 14.036, 13.597], ["Ru", -1.989, 14.752, 13.726], ["Al", 7.431, 0.557, 13.911], ["Ru", 4.956, 1.25, 13.929], ["Al", 2.48, 1.924, 13.97], ["Ru", 0.002, 2.629, 14.085], ["Al", 6.458, 3.323, 14.218], ["Ru", 3.966, 4.002, 14.252], ["Al", 1.478, 4.7, 14.362], ["Ru", -1.02, 5.407, 14.484], ["Al", 5.444, 6.07, 14.624], ["Ru", 2.94, 6.802, 14.7], ["Al", 0.448, 7.499, 14.832], ["Ru", 6.92, 8.166, 14.973], ["Al", 4.428, 8.899, 15.133], ["Ru", 1.944, 9.561, 15.148], ["Al", -0.535, 10.258, 15.273], ["Ru", 5.934, 10.963, 15.403], ["Al", 3.448, 11.639, 15.473], ["Ru", 0.961, 12.347, 15.527], ["Al", -1.52, 13.045, 15.644], ["Ru", 4.942, 13.75, 15.775], ["Al", 2.459, 14.446, 15.828]], "upper_crystal": {"fills_the_heights_above_A": 15.878, "vectors_A": [[-8.9491, 0.0, 0.0], [2.983, -14.9152, 0.0], [3.9774, 1.3921, 0.1989]], "atoms_A": [["Ru", 7.928, -1.165, 15.729], ["Al", 5.442, -0.469, 15.828]]}}, "run_times": ["relaxations of the guest in the boundary's holes, on the learned potential PET-MAD (312 atoms): 1,432 s on 32 vCPUs (AMD EPYC).", "r²SCAN relaxation of the boundary with its guest, in our DFT code (312 atoms): 582 s on 32 vCPUs (Intel Xeon).", "r²SCAN single points of the grains' perfect crystals, in our DFT code, 2 runs (2 atoms): 7 to 11 s each on one H200.", "r²SCAN relaxation of the clean boundary, in our DFT code (310 atoms): 16 s on one H200.", "relaxations of the guest in the perfect crystal's holes, on the learned potential PET-MAD (145 atoms): 108 s on 32 vCPUs (AMD EPYC).", "r²SCAN relaxation of the guest in the perfect crystal, in our DFT code (145 atoms): 10 s on one H200.", "r²SCAN single point of the perfect supercell, in our DFT code, 2 runs (144 atoms): 10 to 57 s each on one H200.", "r²SCAN single point of the guest in the perfect crystal, in our DFT code (145 atoms): 59 s on one H200.", "PBEsol relaxation of the bulk, in our DFT code (2 atoms): 6 s on 16 vCPUs (AMD EPYC).", "PBEsol single point of the guest in the perfect crystal, in our DFT code (145 atoms): 39 s on one H200.", "PBEsol single point of the perfect supercell, in our DFT code (144 atoms): 30 s on one H200.", "RPBE relaxation of the bulk, in our DFT code (2 atoms): 6 s on 16 vCPUs (AMD EPYC).", "RPBE single point of the guest in the perfect crystal, in our DFT code (145 atoms): 38 s on one H200.", "RPBE single point of the perfect supercell, in our DFT code (144 atoms): 30 s on one H200.", "r²SCAN single point of the bicrystal with its guests, in our DFT code (312 atoms): 263 s on one H100.", "PBEsol single point of the bicrystal with its guests, in our DFT code (312 atoms): 75 s on one H100.", "PBEsol single points of the grains' perfect crystals, in our DFT code (2 atoms): 10 s on one H200.", "RPBE single point of the bicrystal with its guests, in our DFT code (312 atoms): 73 s on one H100.", "RPBE single points of the grains' perfect crystals, in our DFT code (2 atoms): 10 s on one H200.", "r²SCAN single point of the bicrystal, in our DFT code (310 atoms): 264 s on one H100.", "PBEsol single point of the bicrystal, in our DFT code (310 atoms): 63 s on one H200.", "RPBE single point of the bicrystal, in our DFT code (310 atoms): 69 s on one H200.", "r²SCAN transmission in our DFT code (459 atoms): 827 s on one H100.", "PBEsol transmission in our DFT code (459 atoms): 736 s on one H100.", "LAK transmission in our DFT code (459 atoms): 969 s on one H100.", "r²SCAN transmission in our DFT code (458 atoms): 410 s on one H200.", "PBEsol transmission in our DFT code (458 atoms): 364 s on one H200.", "LAK transmission in our DFT code (458 atoms): 441 s on one H200.", "r²SCAN relaxation of the boundary with its guests taken out again, in our DFT code (310 atoms): 19 s on one H100."]}